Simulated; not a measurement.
{"formula": "LuBi3O6", "space_group": "R-3", "property": "electronic permittivity and Born charges", "method": {"name": "HSE06 perturbation theory, with the ions held, on the structure from r²SCAN", "program": "dft", "known_error": "In our tests of HSE06 on 19 crystals without moments, the electronic permittivity was typically 2% from the measured one, and at worst 35% too low."}, "notes": ["The indices and the reflectance, at normal incidence, hold well below the gap and above the vibrations, and the polarisability is by Clausius and Mossotti's relation. A single permittivity is a mean over directions, and the single index and the reflectance follow from the mean electronic permittivity. The principal indices are listed lowest first, and the birefringence is their spread.", "Tensors have x along a and y in the plane of a and b, and a Born tensor is that of the atom at its site's listed position, with a row for each direction of the field. An element's sites are numbered in the structure's order.", "The structure's stability wasn't tested in HSE06.", "The values leave out spin–orbit coupling.", "The remaining notes are on the crystal's structure and ground state.", "With spin–orbit coupling a gap in r²SCAN is usually too narrow, so it needn't be nearer the real one than the gap without."], "structure": {"cell": {"a": 10.336, "c": 10.951}, "sites": [["Lu", "3a", 0, 0, 0], ["Lu", "3b", 0, 0, 0.5], ["Bi", "18f", 0.0494, 0.257, 0.2058], ["O", "18f", 0.021, 0.1737, 0.869], ["O", "18f", 0.0526, 0.202, 0.3921]], "relaxed_in": "r²SCAN", "starting_structure": "a calculated one from the Materials Project"}, "values": {"electronic_permittivity": 4.88, "refractive_index": 2.21, "principal_refractive_indices": [2.147, 2.24, 2.24], "birefringence": 0.092, "reflectance_below_the_gap": 0.142, "electronic_polarisability_Å3_per_formula_unit": 22.7, "electronic_permittivity_tensor": [[5.02, 0, 0], [0, 5.02, 0], [0, 0, 4.61]], "born_charges_e": [{"site": "Lu1", "mean": 3.72, "tensor": [[2.97, 0, 0], [0, 2.97, 0], [0, 0, 5.21]]}, {"site": "Lu2", "mean": 4.2, "tensor": [[4.47, 0.24, 0], [-0.24, 4.47, 0], [0, 0, 3.65]]}, {"site": "Bi", "mean": 4.06, "tensor": [[4.37, 0.09, 0.18], [0.22, 4.09, 1.06], [0.44, 0.24, 3.72]]}, {"site": "O1", "mean": -2.81, "tensor": [[-3.63, -0.48, -0.3], [-0.25, -2.99, 0.09], [-0.31, 0.12, -1.82]]}, {"site": "O2", "mean": -2.56, "tensor": [[-1.77, -0.3, -0.14], [-0.57, -2.55, -0.08], [-0.29, 0.44, -3.37]]}]}, "ground_state": {"method": "r²SCAN", "program": "dft", "energy_above_hull_meV_per_atom": 67, "magnetic_order": "none"}, "notes_on_the_results": {"notes": ["The remaining notes are on the crystal's structure and ground state.", "Without spin–orbit coupling, a wide gap in r²SCAN of an oxide of Bi is typically within about 10% of the measured edge of absorption."]}, "run_times": {"this_property": ["HSE06 single point (20 atoms, 3×3×3 k-mesh): 19 s on 16 vCPUs (AMD EPYC).", "HSE06 DFPT permittivity and Born charges with their ground state (20 atoms, 3×3×3 k-mesh, further k-points of its own for the field's response): 66 s on 32 vCPUs (AMD EPYC).", "Together these used 40 vCPU-minutes."]}}